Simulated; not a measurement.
{"formula": "C13H18N4O3S", "space_group": "P-1", "property": "Bader charges", "method": {"name": "r²SCAN+rVV10, with Bader's analysis of the density", "program": "our DFT code", "known_error": "In our tests on over 100 crystals, our DFT code's and VASP's mean charges of an element differed by 0.01 e in the median, and by about 0.3 e at most, in perchlorates, where our DFT code's match a calculation with all the electrons."}, "notes": ["Sites are numbered by element in the order of the structure's list, and are given only where an element's atoms differ by 0.05 e or more.", "A Bader charge is not an oxidation state: in a salt it's usually smaller, and in an alloy it also counts how the atoms share the space.", "Our own script averages the atoms' charges, and gives any maximum of the density on a bond between two like atoms of a non-metal or metalloid to those atoms.", "The remaining notes are on the crystal's structure and ground state.", "In a crystal of molecules, the gap in r²SCAN+rVV10 was typically 35 to 45% narrower than by G₀W₀ in our tests."], "values": {"mean_charges_e": {"C": 0.44, "H": 0.13, "O": -1.21, "N": -1.08, "S": -0.06}, "charges_of_unlike_sites_e": {"C1": 1.42, "C2": -0.01, "C3": -0.02, "C4": 0.41, "C5": -0.04, "C6": -0.05, "C7": 0.34, "C8": 0.82, "C9": 0.34, "C10": -0.04, "C11": -0.03, "C12": 0.48, "C13": 2.15, "H1": 0.48, "H2": 0.03, "H3": 0.03, "H4": 0.03, "H5": 0.12, "H6": 0.09, "H7": 0.04, "H8": 0.04, "H9": 0.04, "H10": 0.54, "H11": 0.05, "H12": 0.04, "H13": 0.07, "H14": 0.03, "H15": 0.03, "H16": 0.08, "H17": 0.04, "H18": 0.49, "O1": -1.23, "O2": -1.15, "O3": -1.24, "N1": -0.83, "N2": -0.92, "N3": -1.27, "N4": -1.31}, "mean_basin_volumes_Å3": {"C": 8.8, "H": 5.7, "O": 16.0, "N": 12.1, "S": 32.0}}, "structure": {"cell": {"a": 7.754, "b": 8.027, "c": 12.025, "alpha": 81.36, "beta": 74.3, "gamma": 82.77}, "sites": [["C", "2i", 0.0252, 0.3897, 0.2103], ["C", "2i", 0.0378, 0.1496, 0.8594], ["C", "2i", 0.1364, 0.6961, 0.7732], ["C", "2i", 0.1948, 0.2141, 0.8855], ["C", "2i", 0.2093, 0.6874, 0.8689], ["C", "2i", 0.2206, 0.7899, 0.6688], ["C", "2i", 0.3125, 0.9717, 0.3631], ["C", "2i", 0.3211, 0.4843, 0.3672], ["C", "2i", 0.327, 0.0712, 0.1541], ["C", "2i", 0.3602, 0.7665, 0.8616], ["C", "2i", 0.3717, 0.87, 0.6601], ["C", "2i", 0.4475, 0.8596, 0.756], ["C", "2i", 0.4503, 0.3539, 0.7771], ["H", "2i", -0.0103, 0.4169, 0.386], ["H", "2i", 0.0388, 0.748, 0.1819], ["H", "2i", 0.0526, 0.9012, 0.0596], ["H", "2i", 0.0839, 0.0502, 0.8027], ["H", "2i", 0.1468, 0.6144, 0.95], ["H", "2i", 0.1544, 0.3083, 0.9466], ["H", "2i", 0.1658, 0.8035, 0.5935], ["H", "2i", 0.1873, 0.0431, 0.1855], ["H", "2i", 0.2035, 0.91, 0.3498], ["H", "2i", 0.2822, 0.5324, 0.2024], ["H", "2i", 0.2562, 0.0573, 0.4296], ["H", "2i", 0.2813, 0.1116, 0.9187], ["H", "2i", 0.3296, 0.1972, 0.1055], ["H", "2i", 0.4049, 0.8739, 0.3955], ["H", "2i", 0.399, 0.9786, 0.0955], ["H", "2i", 0.4116, 0.754, 0.9379], ["H", "2i", 0.432, 0.9423, 0.5786], ["H", "2i", 0.4523, 0.4391, 0.607], ["O", "2i", 0.1171, 0.4468, 0.1146], ["O", "2i", 0.2988, 0.2941, 0.7753], ["O", "2i", 0.4843, 0.6634, 0.1401], ["N", "2i", 0.0812, 0.3988, 0.3088], ["N", "2i", 0.2309, 0.4858, 0.2877], ["N", "2i", 0.4016, 0.0636, 0.2534], ["N", "2i", 0.477, 0.5634, 0.3317], ["S", "2i", 0.2526, 0.3938, 0.506]], "relaxed_in": "r²SCAN+rVV10", "starting_structure": "a measured one from the Crystallography Open Database"}, "ground_state": {"method": "r²SCAN+rVV10", "program": "our DFT code", "energy_above_hull_meV_per_atom": 192, "magnetic_order": "none"}, "notes_on_the_results": {"notes": ["The basins leave out 3% of the cell, where the density is under 0.001 electrons per bohr³."]}, "run_times": {"this_property": ["Our DFT code, r²SCAN+rVV10 single point with Bader charges (78 atoms, 60 k-points): 45 s on 16 vCPUs (Intel Xeon)."]}}